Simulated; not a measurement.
{"formula": "Sc10Ge3Te3", "space_group": "P-62m", "property": "relaxed structure and formation energy", "method": {"name": "r²SCAN", "program": "dft", "known_error": "On alloys and other crystals with few anions or none in our tests, it missed measured formation enthalpies by 0.05 eV per atom and volumes by 1.5% on average. Its competing phases and elements may have used any of our builds. Put on one zero, their energies agreed within 0.13 meV per atom in nine of ten, but about one magnetic run in fifty ended in another state."}, "notes": ["A learned potential took the relaxation's first steps, and DFT finished it. No distortion of lower symmetry was looked for, except any that an order of spins or orbitals brings, so the crystal may be unstable against one.", "The values with spin–orbit coupling rest on a further run, with no atom moved and the spins started along c. All the others leave it out.", "The hull is built from a list of measured and predicted phases of these elements, in the same method. Most of those were relaxed by a learned potential and then loosely by DFT, which in a few left the potential's cell as it was.", "In our tests the cohesive energies of 22 transition metals missed by 0.4 eV per atom on average, and a compound carries its elements' errors in proportion.", "The states at the Fermi level are averaged over about 0.1 eV.", "A label such as Sc1 counts that element's sites, in the structure's order.", "The formation energy is relative to hcp Sc (ferromagnetic in r²SCAN, unlike the real metal; the moments lower that metal by about 40 meV per Sc atom), diamond Ge and trigonal Te.", "Our list of phases has no other structure of this formula, so none was compared.", "r²SCAN can give a metal moments that are too large, or that the real one lacks, and can choose the wrong order."], "structure": {"cell": {"a": 8.237, "c": 5.81}, "sites": [["Sc", "3f", 0.2465, 0, 0], ["Sc", "3g", 0.7531, 0, 0.5], ["Sc", "4h", "1/3", "2/3", 0.2415], ["Ge", "3f", 0.6169, 0, 0], ["Te", "3g", 0.3897, 0, 0.5]], "relaxed_in": "r²SCAN", "before_relaxation": {"source": "a calculated one from the Alexandria database", "space_group": "P-62m", "cell": {"a": 8.247, "c": 5.82}, "sites": [["Sc", "3f", 0.2455, 0, 0], ["Sc", "3g", 0.7543, 0, 0.5], ["Sc", "4h", "1/3", "2/3", 0.2408], ["Ge", "3f", 0.6145, 0, 0], ["Te", "3g", 0.3908, 0, 0.5]]}}, "values": {"formation_energy_eV_per_atom": -0.923, "energy_above_hull_meV_per_atom": 56, "cohesive_energy_eV_per_atom": 4.59, "band_gap_eV": 0.0, "states_at_fermi_level_per_eV_per_atom": 0.53, "unenhanced_sommerfeld_coefficient_mJ_per_K2_per_mol_of_atoms": 1.24, "density_g_per_cm3": 5.11, "volume_Å3_per_atom": 21.33, "magnetic_order": "ferromagnetic", "kind_of_order_is_decided_in_this_method": true, "net_moment_μB_per_formula_unit": 3.15, "formation_energy_with_spin_orbit_eV_per_atom": -0.918, "band_gap_with_spin_orbit_eV": 0.0, "states_at_fermi_level_with_spin_orbit_per_eV_per_atom": 0.54, "dimensions_of_bonding": 3, "is_polar": false, "nearest_neighbours_Å": {"Sc–Ge": 2.77, "Sc–Sc": 2.81, "Sc–Te": 2.81}, "neighbours": {"Sc1": "3 Ge (2 at 2.77 and 1 at 3.05 Å), 2 Te at 3.14 Å and 10 Sc (4 at 3.46, 2 at 3.52 and 4 at 3.54 Å)", "Sc2": "3 Te (2 at 2.81 and 1 at 2.99 Å), 2 Ge at 3.11 Å and 10 Sc (4 at 3.50, 2 at 3.52 and 4 at 3.54 Å)", "Sc3": "8 Sc (2 at 2.81 to 3.00 and 6 at 3.46 to 3.50 Å), 3 Ge at 2.92 Å and 3 Te at 2.96 Å", "Ge": "9 Sc at 2.77 to 3.11 Å", "Te": "9 Sc at 2.81 to 3.14 Å"}, "lowest_mixture_of_other_formulas": [{"formula": "Sc6GeTe2", "space_group": "Pnma", "share_of_atoms": 0.482, "formation_energy_eV_per_atom": -0.903, "structure_is_by_analogy": true}, {"formula": "Sc5Ge3", "space_group": "P6_3/mcm", "share_of_atoms": 0.357, "formation_energy_eV_per_atom": -0.919, "structure_is_from": "the Materials Project"}, {"formula": "ScTe", "space_group": "P6_3/mmc", "share_of_atoms": 0.161, "formation_energy_eV_per_atom": -1.342, "structure_is_from": "the Materials Project"}], "energy_above_that_mixture_meV_per_atom": 56}, "notes_on_the_results": {"notes": ["Through its 2 Te, Sc1 shares corners with 16 Sc (Sc–Te–Sc 69 to 136°). Through its 3 Te, Sc2 shares edges with 4 Sc, and corners with 16 Sc (Sc–Te–Sc 73 to 141°). Through its 3 Te, Sc3 shares a face with 1 Sc, edges with 3 Sc, and corners with 15 Sc (Sc–Te–Sc 69 to 144°). That count leaves out Ge."]}, "run_times": {"relaxation_and_ground_state": ["The learned potential PET-MAD, first guess at the structure, which DFT may not use (16 atoms): 12 s on 4 vCPUs (AMD EPYC).", "r²SCAN single point, 3 runs (16 atoms): from 20 s (150 k-points, light settings) to 54 s (150 k-points, spin-polarised, light settings) on 4 vCPUs (AMD EPYC), summing to 2.0 min.", "r²SCAN single point, 6 runs (spin-polarised): from 15 s (16 atoms, 150 k-points, light settings) to 98 s (32 atoms, 108 k-points, light settings) on 16 vCPUs, summing to 5.8 min.", "r²SCAN relaxation, 2 runs (16 atoms, 175 k-points, spin-polarised, 5 steps): 40 to 44 s each on 16 vCPUs (AMD EPYC).", "r²SCAN single point, 12 runs (spin-polarised, light settings): from 54 s (32 atoms, 75 k-points) to 4.4 min (32 atoms, 108 k-points) on 16 vCPUs (AMD EPYC), summing to 28 min.", "r²SCAN single point with band energies (16 atoms, 324 k-points, bands at 78 k-points, spin-polarised): 97 s on 16 vCPUs (AMD EPYC).", "r²SCAN single point with density of states (16 atoms, 80 k-points, 640-point k-mesh for the density of states, spin-polarised): 33 s on 16 vCPUs (AMD EPYC).", "r²SCAN+SOC single point with density of states (16 atoms, 80 k-points, 640-point k-mesh for the density of states): 5.0 min on 16 vCPUs (AMD EPYC).", "Together these used 12 vCPU-hours."]}}